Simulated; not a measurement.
{"formula": "TaV2Co5", "space_group": "I4/mmm", "property": "relaxed structure and formation energy", "method": {"name": "r²SCAN", "program": "dft", "known_error": "On magnetic metals in our tests, it missed measured formation enthalpies by 0.08 eV per atom and volumes by 2% on average. Its competing phases and elements may have used any of our builds. Put on one zero, their energies agreed within 0.13 meV per atom in nine of ten, but about one magnetic run in fifty ended in another state."}, "notes": ["A learned potential took the relaxation's first steps, and DFT finished it. No distortion of lower symmetry was looked for, except any that an order of spins or orbitals brings, so the crystal may be unstable against one.", "The values with spin–orbit coupling rest on a further run, with no atom moved and the spins started along c. All the others leave it out.", "The hull is built from a list of measured and predicted phases of these elements, in the same method. Most of those were relaxed by a learned potential and then loosely by DFT, which in a few left the potential's cell as it was.", "In our tests the cohesive energies of 22 transition metals missed by 0.4 eV per atom on average, and a compound carries its elements' errors in proportion.", "The states at the Fermi level are averaged over about 0.1 eV.", "A label such as Co1 counts that element's sites, in the structure's order.", "The formation energy is relative to bcc Ta, bcc V and ferromagnetic fcc Co (lower in r²SCAN than its usual form).", "Our list of phases has no other structure of this formula, so none was compared.", "r²SCAN puts the magnetic metals Cr, Fe and Co too low in energy beside many of their compounds, so one that has been made can seem unstable, most of all where that element is among its competing phases. In our tests, the formation energies of CoSb, Co₂P, Zr₂Co, HfCo₂, FeGe, FeSi and Cr₃Si lay about 0.1 to 0.2 eV per atom above measured ones, but those of Pt's alloys with Cr or Fe (CrPt₃, FePt, FePt₃ and Fe₃Pt) lay about as far below.", "r²SCAN can give a metal moments that are too large, or that the real one lacks, and can choose the wrong order."], "caution": "Some of these results are doubtful; see the notes after them.", "values": {"formation_energy_eV_per_atom": -0.081, "energy_above_hull_meV_per_atom": 54, "cohesive_energy_eV_per_atom": 5.2, "band_gap_eV": 0.0, "states_at_fermi_level_per_eV_per_atom": 0.74, "unenhanced_sommerfeld_coefficient_mJ_per_K2_per_mol_of_atoms": 1.75, "density_g_per_cm3": 9.73, "volume_Å3_per_atom": 12.31, "magnetic_order": "ferromagnetic", "kind_of_order_is_decided_in_this_method": true, "net_moment_μB_per_formula_unit": 8.14, "formation_energy_with_spin_orbit_eV_per_atom": -0.083, "band_gap_with_spin_orbit_eV": 0.0, "states_at_fermi_level_with_spin_orbit_per_eV_per_atom": 0.74, "dimensions_of_bonding": 3, "is_polar": false, "nearest_neighbours_Å": {"V–Co": 2.44, "Co–Co": 2.55, "Ta–Co": 2.55}, "neighbours": {"Ta": "12 Co (8 at 2.55 and 4 at 2.89 Å) and 2 V at 3.04 Å", "V": "9 Co (4 at 2.44, 4 at 2.55 and 1 at 2.86 Å), 4 V at 2.90 Å and 1 Ta at 3.04 Å", "Co1": "8 Co at 2.55 Å, 2 V at 2.86 Å and 4 Ta at 2.89 Å", "Co2": "4 V (2 at 2.44 and 2 at 2.55 Å), 2 Ta at 2.55 Å and 7 Co (2 at 2.55, 1 at 2.85 and 4 at 2.89 Å)"}, "lowest_mixture_of_other_formulas": [{"formula": "TaVCo2", "space_group": "Fm-3m", "share_of_atoms": 0.5, "formation_energy_eV_per_atom": -0.193, "structure_is_from": "our own calculations"}, {"formula": "VCo", "space_group": "Pm-3m", "share_of_atoms": 0.25, "formation_energy_eV_per_atom": -0.155, "structure_is_from": "the Materials Project"}, {"formula": "Co", "share_of_atoms": 0.25}], "energy_above_that_mixture_meV_per_atom": 54}, "structure": {"cell": {"a": 4.088, "c": 11.79}, "sites": [["Ta", "2a", 0, 0, 0], ["V", "4e", 0, 0, 0.2577], ["Co", "2b", 0, 0, 0.5], ["Co", "8g", 0, 0.5, 0.129]], "relaxed_in": "r²SCAN", "before_relaxation": {"source": "a calculated one from the Alexandria database", "space_group": "I4/mmm", "cell": {"a": 3.649, "c": 14.287}, "sites": [["Ta", "2a", 0, 0, 0], ["V", "4e", 0, 0, 0.2463], ["Co", "2b", 0, 0, 0.5], ["Co", "8g", 0, 0.5, 0.1279]]}}, "notes_on_the_results": {"notes": ["The crystal's relaxation moved far from the starting structure."]}, "run_times": {"relaxation_and_ground_state": ["The learned potential PET-OMat, first guess at the structure, which DFT may not use (8 atoms): 14 s on 4 vCPUs (AMD EPYC).", "r²SCAN single point, 16 runs: from 9 s (8 atoms, 512 k-points, light settings) to 34 s (16 atoms, 256 k-points, spin-polarised, light settings) on 4 vCPUs (AMD EPYC), summing to 5.0 min.", "r²SCAN single point, 10 runs (spin-polarised): from 10 s (16 atoms, 256 k-points, light settings) to 56 s (16 atoms, 480 k-points) on 16 vCPUs (AMD EPYC), summing to 3.4 min.", "r²SCAN relaxation, 10 runs (spin-polarised): from 13 s (8 atoms, 392 k-points, 4 steps) to 1.9 min (16 atoms, 200 k-points, 17 steps) on 16 vCPUs (AMD EPYC), summing to 4.9 min.", "r²SCAN single point with band energies (8 atoms, 864 k-points, bands at 187 k-points, spin-polarised): 16 s on 16 vCPUs (AMD EPYC).", "r²SCAN single point with density of states (8 atoms, 243 k-points, 1,944-point k-mesh for the density of states, spin-polarised): 10 s on 16 vCPUs (AMD EPYC).", "r²SCAN+SOC single point with density of states (8 atoms, 243 k-points, 1,944-point k-mesh for the density of states): 25 s on 16 vCPUs (AMD EPYC).", "Together these used 2.8 vCPU-hours."]}}